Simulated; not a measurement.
{"material": "amorphous Si₉₃N₇ at 2.479 g/cm³", "family": "covalent amorphous films", "design": {"base": "Si", "second": "N", "second_percent": 7, "third": null, "third_percent": 0, "fourth": null, "fourth_percent": 0, "packing": 104}, "nominal_atomic_percent": {"N": 7.0, "Si": 93.0}, "method": "One cell of this glass, which learned potentials quenched from the melt and DFT then relaxed. One cell's values scatter about the glass's. Springs hindered gas molecules from forming while it was hot, and where there is Si they also hinder any O from bonding to C or H. The density is an input. So fast a quench leaves far more dangling bonds than a real film has, and the composition may really crystallise or unmix. VASP then calculated the cells in r²SCAN+rVV10 at one k-point, without spin. A cell counts as relaxed if no force is over 0.15 eV/Å. A learned potential proposes how the ions follow a strain or a field, and directions in which it slides are pinned. That can leave one cell's modulus a fifth too high. The moduli are Voigt's averages, an upper bound. Neighbours are counted within 0.4 Å of the sum of their covalent radii but not across four-membered rings, and their means are over the atoms other than hydrogen. The mean bond length averages each kind of bond's median, and leaves out bonds to hydrogen. The formation energy is from the elements' crystals and molecules, whose runs had their own cutoff and k-meshes, with no correction. The electrons' responses are plain r²SCAN's. The spectrum is of independent electrons on a finer mesh, with the empty bands raised by HSE06's shift. The index is at 633 nm, from ε∞ in a finite field, with that spectrum's dispersion. A defect's absorption can pull a cell's index below √ε∞.", "check_against_measurements": {"summary": "Against measurements on deposited films, at their measured densities, this method's mean error, and its root-mean-square error in a change, were: Young's modulus 15% high and 31% (9 cases, and 4 with no value); index 31% high and 76% (10 cases, and 7 with no value); dielectric constant κ 4% low and 23% (13 cases, and 1 with no value). Over amorphous materials of all sorts, they were 1% high and 2% for 50 bond lengths, and 1% high and 13% for 53 coordination numbers. The index did no better than predicting no change. No formation energy or thermal conductivity was compared.", "properties": {"Young's modulus": {"bar": "missed, with an error in a change of 31%, against a bar of 22% and 143% for predicting no change", "least_change_taken_as_resolved": "37%"}, "dielectric constant κ": {"bar": "missed, with an error in a change of 23%, against a bar of 15% and 40% for predicting no change", "least_change_taken_as_resolved": "27%"}, "mean bond length": {"bar": "missed, with an error in a change of 2.7% among films, against a bar of 2% and 22% for predicting no change", "least_change_taken_as_resolved": "4%"}, "mean coordination number": {"bar": "missed, with an error in a change of 13% (15% among films), against a bar of 10% and 69% for predicting no change", "least_change_taken_as_resolved": "17%"}}, "failed": {"refractive index": "an error in a change of 76%, against a bar of 3.5% and 18% for predicting no change"}}, "doubts": ["Its gap in r²SCAN is under 0.25 eV on the spectrum's finer mesh, and defect levels often inflate such a cell's ε∞, which here is 16.5."], "atoms_in_the_cell": {"N": 8, "Si": 96}, "density_g_per_cm3": 2.479, "youngs_modulus_gpa": 131.292, "mean_coordination": 3.923, "mean_bond_length_angstrom": 2.273, "formation_energy_ev_per_atom": 0.124, "pressure_gpa": 2.908, "bulk_modulus_gpa": 94.834, "shear_modulus_gpa": 51.72, "electronic_dielectric_constant": 16.518, "hse06_gap_between_levels_at_gamma_ev": 0.604, "failures": [], "structure_from_the_learned_potential": {"cubic_cell_side_angstrom": 12.344, "positions_angstrom": {"N": [[5.743, 1.668, 6.674], [9.401, 10.745, 7.791], [3.363, 6.664, 1.268], [8.306, 1.105, 7.616], [1.567, 7.138, 3.433], [0.754, 7.896, 0.988], [11.599, 10.158, 1.609], [8.141, 3.019, 5.468]], "Si": [[9.201, 12.216, 4.605], [0.93, 7.833, 11.583], [8.475, 8.093, 3.401], [9.069, 1.22, 9.186], [4.621, 1.09, 7.903], [11.201, 10.815, 10.815], [0.144, 0.359, 3.374], [1.418, 5.897, 4.659], [5.434, 0.567, 5.326], [8.064, 2.454, 10.896], [10.387, 5.334, 3.763], [2.348, 1.337, 7.491], [4.673, 7.274, 2.266], [10.026, 7.589, 0.1], [1.718, 5.147, 9.066], [10.667, 5.338, 0.135], [6.032, 7.002, 6.261], [4.669, 9.185, 11.388], [3.333, 4.511, 5.359], [7.937, 7.554, 1.102], [3.983, 9.068, 3.471], [6.865, 4.4, 8.245], [7.807, 10.12, 10.718], [7.237, 7.717, 10.078], [7.25, 5.336, 1.256], [9.005, 4.577, 5.562], [4.729, 3.797, 3.58], [6.051, 5.62, 3.184], [1.897, 2.692, 5.72], [6.123, 3.533, 10.271], [9.335, 4.527, 1.811], [2.455, 11.769, 1.404], [8.534, 11.913, 6.813], [5.948, 8.692, 0.938], [3.788, 6.014, 12.039], [7.57, 6.367, 4.755], [5.941, 1.794, 3.468], [11.221, 8.465, 10.669], [10.715, 7.732, 3.71], [6.588, 10.694, 1.935], [1.621, 5.599, 11.302], [9.583, 4.265, 10.691], [11.303, 0.568, 5.278], [9.296, 2.247, 2.059], [11.54, 8.422, 1.608], [6.75, 11.047, 5.648], [12.276, 11.014, 6.225], [11.272, 8.86, 5.741], [2.4, 1.803, 1.492], [2.035, 10.278, 5.495], [5.683, 9.727, 7.089], [4.888, 5.209, 7.107], [5.655, 1.058, 1.231], [1.711, 8.89, 3.644], [3.564, 6.506, 8.501], [4.545, 0.379, 11.528], [7.274, 8.234, 7.792], [4.377, 11.19, 2.615], [4.943, 7.196, 10.309], [2.608, 8.282, 7.156], [9.409, 11.26, 9.468], [8.188, 1.922, 4.082], [9.488, 9.007, 7.326], [4.638, 11.172, 8.468], [2.412, 11.675, 11.488], [0.057, 4.214, 3.629], [1.105, 11.742, 8.096], [0.665, 10.645, 2.509], [0.462, 4.768, 0.933], [4.37, 8.502, 5.664], [12.072, 5.905, 7.965], [7.333, 2.41, 6.93], [10.657, 11.31, 0.699], [4.378, 3.042, 1.371], [2.457, 9.462, 10.928], [11.953, 2.873, 5.55], [4.354, 2.133, 9.969], [5.514, 4.495, 12.265], [3.406, 12.041, 4.596], [10.394, 7.329, 8.807], [0.536, 12.291, 10.261], [1.697, 6.68, 1.779], [7.921, 10.348, 3.805], [0.284, 2.217, 10.437], [7.87, 1.229, 0.499], [10.738, 2.899, 9.176], [2.115, 1.473, 3.78], [8.304, 11.249, 0.4], [10.809, 4.128, 7.14], [5.705, 11.014, 10.472], [0.443, 2.5, 0.421], [2.189, 2.852, 9.282], [8.542, 5.904, 9.375], [11.263, 1.117, 1.553], [0.621, 7.306, 6.389], [2.589, 10.048, 8.67]]}}, "structure_relaxed_by_dft": {"cubic_cell_side_angstrom": 12.344, "positions_angstrom": {"N": [[5.728, 1.654, 6.661], [9.404, 10.76, 7.799], [3.353, 6.664, 1.235], [8.265, 1.099, 7.631], [1.564, 7.095, 3.408], [0.753, 7.892, 0.971], [11.617, 10.161, 1.618], [8.123, 3.009, 5.462]], "Si": [[9.197, 12.231, 4.64], [0.94, 7.866, 11.559], [8.503, 8.078, 3.414], [9.049, 1.231, 9.192], [4.607, 1.091, 7.907], [11.195, 10.841, 10.824], [0.173, 0.354, 3.38], [1.411, 5.873, 4.66], [5.447, 0.492, 5.346], [8.043, 2.454, 10.918], [10.486, 5.283, 3.802], [2.339, 1.321, 7.486], [4.678, 7.224, 2.254], [10.033, 7.582, 0.101], [1.718, 5.179, 8.978], [10.687, 5.334, 0.13], [6.077, 6.955, 6.249], [4.672, 9.233, 11.441], [3.344, 4.527, 5.367], [7.959, 7.546, 1.112], [4.044, 9.029, 3.475], [6.855, 4.392, 8.275], [7.811, 10.106, 10.736], [7.207, 7.758, 10.043], [7.294, 5.323, 1.255], [9.024, 4.56, 5.542], [4.727, 3.768, 3.591], [6.075, 5.56, 3.176], [1.895, 2.696, 5.735], [6.108, 3.543, 10.302], [9.387, 4.517, 1.835], [2.506, 11.76, 1.411], [8.486, 11.898, 6.809], [5.961, 8.667, 0.966], [3.818, 6.122, 11.964], [7.598, 6.334, 4.727], [5.87, 1.724, 3.47], [11.209, 8.487, 10.665], [10.755, 7.695, 3.7], [6.602, 10.649, 2.001], [1.67, 5.647, 11.207], [9.569, 4.264, 10.717], [11.309, 0.586, 5.259], [9.298, 2.228, 2.08], [11.548, 8.421, 1.609], [6.71, 10.961, 5.722], [12.209, 11.012, 6.256], [11.223, 8.841, 5.748], [2.438, 1.82, 1.515], [1.926, 10.245, 5.48], [5.597, 9.651, 7.154], [4.905, 5.186, 7.116], [5.62, 1.276, 1.18], [1.773, 8.853, 3.611], [3.56, 6.574, 8.42], [4.579, 0.405, 11.546], [7.28, 8.231, 7.768], [4.406, 11.159, 2.669], [4.893, 7.315, 10.22], [2.542, 8.322, 7.066], [9.396, 11.273, 9.481], [8.133, 1.905, 4.074], [9.474, 9.015, 7.346], [4.638, 11.185, 8.497], [2.429, 11.706, 11.486], [0.13, 4.105, 3.6], [1.071, 11.75, 8.116], [0.703, 10.645, 2.496], [0.527, 4.801, 0.79], [4.404, 8.424, 5.65], [12.038, 5.891, 7.96], [7.313, 2.404, 6.932], [10.654, 11.311, 0.712], [4.332, 3.207, 1.326], [2.462, 9.495, 10.932], [11.937, 2.864, 5.568], [4.34, 2.153, 9.968], [5.521, 4.617, 12.242], [3.399, 12.022, 4.643], [10.379, 7.331, 8.821], [0.542, 12.324, 10.289], [1.686, 6.649, 1.741], [7.936, 10.314, 3.878], [0.293, 2.254, 10.451], [7.858, 1.226, 0.51], [10.727, 2.899, 9.197], [2.15, 1.471, 3.791], [8.284, 11.23, 0.454], [10.791, 4.098, 7.151], [5.725, 11.04, 10.492], [0.468, 2.518, 0.443], [2.186, 2.875, 9.257], [8.515, 5.915, 9.413], [11.281, 1.117, 1.562], [0.568, 7.283, 6.371], [2.582, 10.072, 8.663]]}}, "run_times": ["melt and quenches on learned NEPs in LAMMPS, and an anneal on PET-MAD-S 1.6, 6 runs (98 to 104 atoms): 4,219 to 4,647 s each on 4 vCPUs (AMD EPYC).", "r²SCAN+rVV10 relaxation in VASP, 6 runs (98 to 104 atoms): 282 to 1,615 s each on 16 vCPUs (AMD EPYC, Intel Xeon).", "r²SCAN response to a field in VASP (104 atoms): 1,263 s on 16 vCPUs (Intel Xeon).", "r²SCAN+rVV10 force constants in VASP (104 atoms): 1,137 s on 16 vCPUs (AMD EPYC).", "r²SCAN+rVV10 elastic constants in VASP, 6 runs (98 to 104 atoms): 795 to 2,096 s each on 16 vCPUs (AMD EPYC, Intel Xeon).", "HSE06 levels in VASP, 4 runs (98 to 104 atoms): 75 to 192 s each on 16 vCPUs (AMD EPYC).", "r²SCAN optical spectrum in VASP, 4 runs (98 to 104 atoms): 340 to 812 s each on 16 vCPUs (AMD EPYC).", "r²SCAN response to a field in VASP, with no result, 3 runs: 105 to 6,595 s each on 16 vCPUs (AMD EPYC)."]}